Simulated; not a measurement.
{"formula": "MgV8O20", "space_group": "Pm", "property": "orbital make-up of the electronic states", "method": {"name": "r²SCAN+U+rVV10 (U = 1 eV on V), with Löwdin's projections of the states", "program": "our DFT code", "known_error": "In our tests on eleven compounds of Cr to Ni, VASP's U, which acts on other orbitals than our DFT code's, gave the d states 1 to 9 points more of the valence edge, in one made the lowest empty state another band's, and moved the d states' centre up by up to 0.4 eV and the anion's p down by up to 0.6 in the five where those were compared, while another choice of orbitals often changes a share by 10 to 60% of itself."}, "notes": ["Our DFT code projects the states on free atoms' orbitals, made orthogonal by Löwdin's method, and our own script averages over energy, so counts and shares are approximate.", "A shell's centre is the mean energy of the middle 80% of its filled states, over all its element's atoms, and its marks are the means around their 10% and 90% points. Its count includes its share of the bonds, so a formally empty shell has one too.", "What a shell has below the lowest energy that is counted, as in the 2s bands of N, O and F, is left out, so its count can be short.", "Energies are from the Fermi level, and states are counted down to −12 eV. A shell may have gaps between its marks, so its centre is a mean and needn't be a level. Weight in a distant band can pull a mark far out, and the centre too.", "The U lowers the filled states of the shell that it acts on and raises the empty ones, so these figures depend on its size.", "Densities of states are of both spins, and are converged to about 5%, except beside narrow peaks and in dips. Those at the Fermi level are averaged over about 0.1 eV, so beside a steep edge they take in its tail.", "The rest of the states lies in shells that aren't named, such as most elements' outer s, or in no orbital, as between the atoms. Most metals' empty p shells aren't projected on, so their neighbours' counts and shares take in part of that weight.", "The remaining notes are on the crystal's structure and ground state.", "r²SCAN+U+rVV10 can choose the wrong magnetic order, or give one to a crystal that really has none.", "A U can give moments to a compound with one d electron that really has none, as it does the metal SrVO₃, and VO₂, whose ions really pair."], "caution": "The crystal's structure or ground state is in some doubt; see the notes after the results.", "values": {"filled_shells": {"V 3d": {"electrons_per_atom": 2.9, "centre_eV": -5.19, "lower_mark_eV": -6.8, "upper_mark_eV": -2.4}, "O 2p": {"electrons_per_atom": 4.8, "centre_eV": -4.55, "lower_mark_eV": -6.6, "upper_mark_eV": -2.8}}, "states_at_the_fermi_level_per_eV_per_atom": 0.15, "mean_states_per_eV_per_atom_in_ranges_from_the_fermi_level": {"−1.5 to 0 eV": 0.046, "−0.3 to 0 eV": 0.068, "0 to 0.3 eV": 0.21, "0 to 1.5 eV": 0.36}, "shares_at_the_fermi_level_percent": {"V 3d": 86, "O 2p": 13, "the rest": 1}, "states_at_the_fermi_level_per_eV_per_atom_of_its_element": {"V 3d": 0.46, "O 2p": 0.028}}, "structure": {"cell": {"a": 9.855, "b": 3.591, "c": 9.905, "beta": 88.71}, "sites": [["Mg", "1a", 0.0323, 0, 0.0374], ["V", "1a", 0.1274, 0, 0.7146], ["V", "1a", 0.3275, 0, 0.1156], ["V", "1a", 0.6292, 0, 0.1921], ["V", "1a", 0.8111, 0, 0.8066], ["V", "1b", 0.1837, 0.5, 0.3267], ["V", "1b", 0.3756, 0.5, 0.6906], ["V", "1b", 0.684, 0.5, 0.5959], ["V", "1b", 0.8717, 0.5, 0.2498], ["O", "1a", -0.0046, 0, 0.844], ["O", "1a", 0.0406, 0, 0.5839], ["O", "1a", 0.1832, 0, 0.256], ["O", "1a", 0.2322, 0, -0.0176], ["O", "1a", 0.3243, 0, 0.67], ["O", "1a", 0.497, 0, 0.0658], ["O", "1a", 0.5349, 0, 0.323], ["O", "1a", 0.6842, 0, 0.656], ["O", "1a", 0.751, 0, 0.9575], ["O", "1a", 0.8223, 0, 0.2532], ["O", "1b", 0.0123, 0.5, 0.3666], ["O", "1b", 0.1796, 0.5, 0.7439], ["O", "1b", 0.262, 0.5, 0.4645], ["O", "1b", 0.3234, 0.5, 0.1759], ["O", "1b", 0.4579, 0.5, 0.8247], ["O", "1b", 0.5106, 0.5, 0.5643], ["O", "1b", 0.6831, 0.5, 0.1734], ["O", "1b", 0.7598, 0.5, 0.4514], ["O", "1b", 0.8141, 0.5, 0.7432], ["O", "1b", 0.978, 0.5, 0.1057]], "relaxed_in": "r²SCAN+U+rVV10 (U = 1 eV on V)", "starting_structure": "a calculated one from the Materials Project"}, "ground_state": {"method": "r²SCAN+U+rVV10", "program": "our DFT code", "energy_above_hull_meV_per_atom": 56, "magnetic_order": "ferromagnetic", "kind_of_order_is_decided_in_this_method": false}, "notes_on_the_results": {"notes": ["Within 1.5 eV of the Fermi level the density of states, per eV and atom and averaged over about 0.1 eV, is highest (0.72) at +1.45 eV. Unaveraged, it is under 0.002, as in a gap or a very light band, from about −2.23 to −0.93 eV.", "The remaining notes are on the crystal's structure and ground state.", "The crystal's relaxation moved far from the starting structure.", "The crystal's strongest bonds, judged by their lengths, formed layers before its relaxation, and now form a three-dimensional network.", "The magnetic order is undecided, since the lowest states are too close to rank with confidence.", "The electrons with a U may settle in several states, and this is the lowest that a search found in this cell.", "The ground state's Fermi level lies about 0.9 eV above a gap of about 1.3 eV, with 2 electrons between them for every 29 atoms.", "The crystal comes out as a metal with its U, which suits insulators: a U favours moments, and an order of charges or orbitals that would open a gap can be missed."]}, "run_times": {"this_property": ["Our DFT code, r²SCAN+U+rVV10 single point with density of states (29 atoms, 160 k-points, 882-point k-mesh for the density of states, spin-polarised): 7.9 min on 16 vCPUs (AMD EPYC)."]}}